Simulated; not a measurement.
{"formula": "YBiOS2", "space_group": "P4/nmm", "property": "large polarons", "method": {"name": "r²SCAN+rVV10, by Fröhlich's model and Feynman's solution of it, from the band masses, the Born charges and the vibrations at Γ, with the response to a field in r²SCAN", "program": "dft", "known_error": "In our tests on six simple semiconductors and halides, the electrons' coupling lay within 20% of the value that follows from measurements in five (listed by Devreese, arXiv:cond-mat/0004497) and was half of it in CuCl (whose measured phonon we took from memory), and holes, edges of d or f bands and compounds of Pb, Bi or Po weren't tested."}, "notes": ["Spin–orbit coupling is left out. Where an edge is made of the levels of Bi, other than s levels, it can change that carrier's mass severalfold, and the other values change with the mass.", "Masses are in electron masses, at the polar phonons' energy from each band edge, and α is the Fröhlich coupling. The model leaves out short-range forces, which can trap a carrier whatever its α.", "Here k is in the reciprocal vectors of the cell that is given.", "The remaining notes are on the crystal's structure and ground state.", "The ground state's two gaps alone don't show whether spin–orbit coupling has inverted the bands.", "Without spin–orbit coupling, the gap in r²SCAN+rVV10 of a compound of Pb, Bi or Po can be far wider than the real one, as it is in PbTe and Bi₂Te₃.", "With spin–orbit coupling a gap in r²SCAN+rVV10 is usually too narrow, unless the bands are inverted, so it needn't be nearer the real one than the gap without."], "caution": "Some of these results are doubtful; see the notes after them.", "values": {"electron_frohlich_coupling": 0.823, "electron_polaron_binding_meV": 26, "electron_polaron_mass_m_e": 0.23, "hole_frohlich_coupling": 0.829, "hole_polaron_binding_meV": 26, "hole_polaron_mass_m_e": 0.2, "mean_longitudinal_polar_phonon_meV": 31}, "structure": {"origin_choice": 2, "cell": {"a": 3.903, "c": 13.933}, "sites": [["Y", "2c", 0.25, 0.25, 0.0796], ["Bi", "2c", 0.25, 0.25, 0.6363], ["O", "2a", 0.75, 0.25, 0], ["S", "2c", 0.25, 0.25, 0.3933], ["S", "2c", 0.25, 0.25, 0.8164]], "relaxed_in": "r²SCAN+rVV10", "starting_structure": "a calculated one from the Open Quantum Materials Database"}, "ground_state": {"method": "r²SCAN+rVV10", "program": "dft", "energy_above_hull_meV_per_atom": 56, "magnetic_order": "none"}, "notes_on_the_results": {"notes": ["ε∞ is 12.15 and ε₀ is 102, and 1/ε∞ − 1/ε₀, as a mean over directions, is 0.0739. The longitudinal polar modes that screen most lie between 21 and 50 meV.", "Electrons, at a point near k = (0.47, 0, 0): the conductivity mass is 0.19, and α uses ⟨√m⟩² = 0.24. Summed over the polar modes, α is 0.82, and with a mean phonon of 31 meV the length √(ħ/2mω) is 22.7 Å. The polaron is bound by 26.1 meV, and its mass is 0.23. With the band's anisotropy, the coupling adds to the polaron's mass, to first order, as α = 1.08 would in a round band. By direction and band, the masses run from about 0.11 to 6.0 or more, so one mass stands for them only roughly. At 0.18 Å⁻¹ from this edge the band is still within 0.04 eV of it, so these carriers' values are rough.", "Holes, at a point near k = (0.48, 0, 0): the conductivity mass is 0.16, and α uses ⟨√m⟩² = 0.23. Summed over the polar modes, α is 0.83, and with a mean phonon of 31 meV the length √(ħ/2mω) is 22.8 Å. The polaron is bound by 26.4 meV, and its mass is 0.20. With the band's anisotropy, the coupling adds to the polaron's mass, to first order, as α = 1.19 would in a round band. By direction and band, the masses run from about 0.080 to 15 or more, so one mass stands for them only roughly. At 0.23 Å⁻¹ from this edge the band is still within 0.04 eV of it, so these carriers' values are rough.", "Each band within 0.12 eV of an edge is calculated out to 0.4 Å⁻¹ from it, and interpolated smoothly between the calculated directions. The conductivity mass is from the carriers' mean squared speed in those bands, by Boltzmann's weights. Their kT is set to two fifths of the phonons' energy, so that a parabolic band's current would be carried at that energy.", "For the coupling and the range of masses, a band is taken as a parabola in each direction, which understates α and the polaron's mass where it flattens further out. Where it doesn't reach the phonons' energy, the parabola is fitted where it comes nearest to that, and is rough. In the coupling, a split-off band counts by its Boltzmann factor at 300 K, or is left out if it's over 0.04 eV away and flat in some direction. A polaron's mass is the conductivity mass times the factor that Feynman's whole solution gives for the ellipsoid that best fits its band.", "With so narrow a calculated gap, ε∞ and a light band's mass can be far off, and the polarons' values with them.", "Spin–orbit coupling more than halves the gap in r²SCAN+rVV10, so these values, which leave it out, may be far off."]}, "run_times": {"this_property": ["r²SCAN+rVV10 finite-difference Γ-point phonons with their ground state, 2 runs (10 atoms): 59 s (128 k-points) and 1.9 min (486 k-points) on 16 vCPUs (Intel Xeon).", "r²SCAN DFPT permittivity and Born charges with their ground state (10 atoms, 128 k-points, 432-point k-mesh for the density and further k-points of its own for the field's response): 83 s on 16 vCPUs (AMD EPYC).", "r²SCAN+rVV10 single point with band energies, 2 runs (10 atoms, 50 k-points, bands at 99 k-points): 7 s each on 16 vCPUs (Intel Xeon).", "r²SCAN+rVV10 single point with band energies, 2 runs (10 atoms, 50 k-points, bands at 1 k-point): 9 to 10 s each on 4 vCPUs (Intel Xeon).", "r²SCAN+rVV10 single point with band energies (10 atoms, 50 k-points, bands at 338 k-points): 38 s on 4 vCPUs (Intel Xeon).", "Together these used 76 vCPU-minutes."]}}